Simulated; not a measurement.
{"formula": "TiAl3", "space_group": "Pm-3m", "property": "dilute substitutional solute", "of": {"solute": "As"}, "method": {"name": "r²SCAN supercell, relaxed in a fixed cell and corrected for its strain", "program": "dft", "known_error": "In pure non-magnetic metals, plain r²SCAN missed 22 measured heats of solution by 0.13 eV on average and up to 0.5, 32 changes of volume by 0.6 Å³ and up to 3.8, with transition metals' the worst, and 18 bindings with a vacancy by 0.07 eV and up to 0.2, and all three heats at saturation were 0.3 to 0.7 eV too high; no compound was checked."}, "notes": ["One atom of As took the place of one of Ti or Al in a supercell of 48 atoms that repeats every 9.7 Å, and the atoms were relaxed in the fixed cell. Each of two unlike sites was calculated."], "caution": "Some of these results are doubtful; see the notes after them.", "values": {"replaces": "Ti", "heat_of_solution_from_its_element_eV": 0.82, "chemical_potential_of_the_replaced_atom_for_that_heat_from_its_element_eV": -1.63, "replaces_at_saturation": "Al", "heat_of_solution_at_saturation_eV": 1.93, "change_of_volume_Å3_per_solute_atom": 4.7, "strongest_binding_with_a_neighbouring_vacancy_eV": -0.19, "that_vacancy_is_of": "Ti"}, "structure": {"cell": {"a": 3.956}, "sites": [["Ti", "1a", 0, 0, 0], ["Al", "3c", 0, 0.5, 0.5]], "relaxed_in": "r²SCAN", "starting_structure": "a calculated one from the Materials Cloud three-dimensional crystals database, as copied in the data set Massive Atomic Diversity"}, "ground_state": {"method": "r²SCAN", "program": "dft", "energy_above_hull_meV_per_atom": 33, "magnetic_order": "none"}, "notes_on_the_results": {"notes": ["Its heat of solution on Ti is 0.82 eV, counted from black As (space group Cmce, not its usual form). That is for the growth of the host that favours the solute most, with a chemical potential, counted from the element at 0 K, of −1.63 eV for Ti, in equilibrium with elemental Al. The heat would be 0.84 eV on Al, in the growth that favours each. So those differences needn't be site preferences. The As prefers the site of Ti to that of Al by 0.24 eV where the host is grown poorest in Ti, and the site of Al to that of Ti by 0.64 eV where it is poorest in Al. At saturation the heat on Al is 1.93 eV, with chemical potentials, counted from the elements at 0 K, of −1.06 eV for As and −0.19 eV for Al, in equilibrium with solid AlAs from the Materials Project and solid TiAs from the Materials Project. The higher the heat at saturation, the less dissolves.", "With the As on Ti, relaxing moves the nearest atoms: 12 Al by 0.03 Å inwards. The As stays on the site, and as nearest neighbours has 12 Al at 2.76 Å. By the cell's stress and the host's bulk modulus, each atom of As would swell the crystal by 4.7 Å³, or 30% of a mean atom's volume. This state has no moments, and no run started with one on the solute.", "On Al the As would change the volume by +1.5 Å³, and has 4 Ti at 2.75 Å and 8 Al at 2.84 Å.", "Its binding energy with a vacancy of Ti at 3.96 Å is −0.19 eV, so they repel. There the As, which is on Ti, moves 0.66 Å towards the empty site, which is 17% of the way. That is counted from the solute and the vacancy in cells of their own, with every cell corrected for its strain. A lone vacancy takes −0.47 eV on Ti and 1.07 eV on Al, in the growth for which the heat of solution is given. No binding was calculated with the As on Al, where its heat is within 0.1 eV of the lowest.", "With a vacancy of Al at 2.80 Å, the As moves over half way into the empty site, and the cell lies 1.63 eV under the two apart. That can part into other defects than those two, so it isn't counted as a binding, though it may be bound.", "A vacancy of Al at 2.80 Å gains 1.63 eV beside the As, and alone takes only 1.07 eV in the growth for which the heat of solution is given. So by these energies the As would make its own vacancy, and dissolve more cheaply than the heat of solution says, which is for the lone atom.", "No site between the atoms was calculated. Each cell was relaxed again after the As, or a lone vacancy's neighbour, had been pushed 0.3 Å off its place, so that no symmetry could hold it. That gained no more than 0.02 eV. A lower form may still have been missed. Zero-point motion and the entropy of vibrations are left out.", "The remaining notes are on the crystal's structure and ground state.", "The crystal lies 33 meV per atom above another structure of this formula, in space group I4/mmm."]}, "run_times": {"this_property": ["Choice of a supercell: 3 s on 16 vCPUs (Intel Xeon).", "r²SCAN single point, 3 runs (4 atoms, 2,592 k-points): 10 to 18 s each on 4 vCPUs, summing to 45 s.", "r²SCAN single point, 12 runs: from 23 s (48 atoms, 3×3×3 k-mesh, spin-polarised) to 2.9 min (47 atoms, 6×6×6 k-mesh) on 16 vCPUs (AMD EPYC), summing to 14 min.", "r²SCAN relaxation in a fixed cell, 18 runs (3×3×3 k-mesh): from 16 s (48 atoms, 3 steps) to 1.8 min (47 atoms, 16 steps) on 16 vCPUs (AMD EPYC), summing to 11 min.", "Together these used 6.6 vCPU-hours.", "Its runs, timed or not, include those on the perfect crystal, but not any shared ones behind its elements' energies and its competing phases."]}}